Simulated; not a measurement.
{"formula": "K2NaAs", "space_group": "P6_3/mmc", "property": "Bader charges", "method": {"name": "r²SCAN+rVV10, with Bader's analysis of the density", "program": "our DFT code", "known_error": "In our tests on over 100 crystals, our DFT code's and VASP's mean charges of an element differed by 0.01 e in the median, and by about 0.3 e at most, in perchlorates, where our DFT code's match a calculation with all the electrons."}, "notes": ["A Bader charge is not an oxidation state: in a salt it's usually smaller, and in an alloy it also counts how the atoms share the space.", "Our own script averages the atoms' charges, and gives any maximum of the density on a bond between two like atoms of a non-metal or metalloid to those atoms."], "caution": "The crystal's structure or ground state is in some doubt; see the notes after the results.", "values": {"mean_charges_e": {"K": 0.7, "Na": 0.75, "As": -2.14}, "mean_basin_volumes_Å3": {"K": 24.8, "Na": 13.5, "As": 63.6}}, "structure": {"cell": {"a": 5.297, "c": 10.421}, "sites": [["K", "4f", "1/3", "2/3", 0.5852], ["Na", "2b", 0, 0, 0.25], ["As", "2c", "1/3", "2/3", 0.25]], "relaxed_in": "r²SCAN+rVV10", "starting_structure": "a calculated one from the Materials Project"}, "ground_state": {"method": "r²SCAN+rVV10", "program": "our DFT code", "energy_above_hull_meV_per_atom": 0, "magnetic_order": "none"}, "notes_on_the_results": {"notes": ["The remaining notes are on the crystal's structure and ground state.", "At its size, the gap in r²SCAN+rVV10 is typically 20 to 40% too narrow, by our tests, and can be under half the real one."]}, "run_times": {"this_property": ["Our DFT code, r²SCAN+rVV10 single point with Bader charges (8 atoms, 196 k-points): 16 s on 4 vCPUs (Intel Xeon)."]}}